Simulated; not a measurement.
{"formula": "Ca6Bi2AsP", "space_group": "P2_1/c", "property": "orbital make-up of the electronic states", "method": {"name": "r²SCAN+rVV10, with Löwdin's projections of the states", "program": "our DFT code", "known_error": "In our tests on 61 crystals, our DFT code and VASP agreed within 0.05 eV on a centre and 1 point on a share nine times in ten, but another choice of orbitals often changes a share by 10 to 60% of itself, and typically moves a centre by 0.1 eV, or by 0.3 for an early metal's d and 0.7 for a metal's p."}, "notes": ["Our DFT code projects the states on free atoms' orbitals, made orthogonal by Löwdin's method, and our own script averages over energy, so counts and shares are approximate.", "A shell's centre is the mean energy of the middle 80% of its filled states, over all its element's atoms, and its marks are the means around their 10% and 90% points. Its count includes its share of the bonds, so a formally empty shell has one too.", "Energies are from the valence-band top, and states are counted down to −17 eV. A shell may have gaps between its marks, so its centre is a mean and needn't be a level. Weight in a distant band can pull a mark far out, and the centre too.", "The shares of the highest filled and the lowest empty state are means over any states that are degenerate with them. Those within 0.3 eV can differ, since a flatter band nearby can outweigh that state.", "The rest of the states lies in shells that aren't named, such as most elements' outer s, or in no orbital, as between the atoms. At the lowest empty state it is so large that the named shells are a poor description. Most metals' empty p shells aren't projected on, so their neighbours' counts and shares take in part of that weight.", "The empty d shell of Ca is projected on for the shares, and not for the counts.", "The d shell of Ca is wide enough to take in part of the neighbours' states, so its weight in the filled states can be too high.", "These states are calculated without spin–orbit coupling, which would split Bi 6p.", "The remaining notes are on the crystal's structure and ground state.", "Without spin–orbit coupling, the gap in r²SCAN+rVV10 of a compound of Pb, Bi or Po can be far wider than the real one, as it is in PbTe and Bi₂Te₃.", "With spin–orbit coupling a gap in r²SCAN+rVV10 is usually too narrow, so it needn't be nearer the real one than the gap without."], "structure": {"cell": {"a": 7.514, "b": 7.875, "c": 13.065, "beta": 125.12}, "sites": [["Ca", "4e", 0.1447, 0.0444, 0.2525], ["Ca", "4e", 0.2504, 0.6944, 0.054], ["Ca", "4e", 0.3635, 0.1993, 0.0547], ["Bi", "4e", 0.2678, 0.0653, 0.7499], ["As", "2a", 0, 0, 0], ["P", "2d", 0.5, 0, 0.5]], "relaxed_in": "r²SCAN+rVV10", "starting_structure": "a calculated one from the Alexandria database"}, "values": {"filled_shells": {"Bi 6s": {"electrons_per_atom": 1.8, "centre_eV": -9.7, "lower_mark_eV": -9.9, "upper_mark_eV": -9.4}, "Bi 6p": {"electrons_per_atom": 4.9, "centre_eV": -1.08, "lower_mark_eV": -2.4, "upper_mark_eV": -0.4}, "As 4s": {"electrons_per_atom": 1.8, "centre_eV": -9.56, "lower_mark_eV": -9.8, "upper_mark_eV": -8.8}, "As 4p": {"electrons_per_atom": 5.0, "centre_eV": -1.43, "lower_mark_eV": -2.5, "upper_mark_eV": -0.4}, "P 3p": {"electrons_per_atom": 5.0, "centre_eV": -1.58, "lower_mark_eV": -2.5, "upper_mark_eV": -0.6}}, "shares_within_0.3_eV_of_the_valence_band_top_percent": {"Bi 6p": 45, "Ca 3d": 23, "As 4p": 19, "P 3p": 11, "the rest": 3}, "shares_within_0.3_eV_of_the_conduction_band_bottom_percent": {"Ca 3d": 66, "Bi 6s": 2, "Bi 6p": 2, "the rest": 30}, "shares_of_the_highest_filled_state_percent": {"Bi 6p": 47, "Ca 3d": 21, "As 4p": 17, "P 3p": 13, "the rest": 2}, "shares_of_the_lowest_empty_state_percent": {"Ca 3d": 25, "Bi 6s": 16, "As 4s": 3, "Bi 6p": 2, "the rest": 53}}, "ground_state": {"method": "r²SCAN+rVV10", "program": "our DFT code", "energy_above_hull_meV_per_atom": 6, "magnetic_order": "none"}, "run_times": {"this_property": ["Our DFT code, r²SCAN+rVV10 single point with density of states, 2 runs (20 atoms, 48 k-points, 336-point k-mesh for the density of states): 82 to 84 s each on 16 vCPUs (AMD EPYC).", "Of these, the runs added for the analysis of the shells (methods run: r²SCAN+rVV10) used 22 vCPU-minutes.", "Of these, the runs added for the analysis of the band edges (methods run: r²SCAN+rVV10) used 22 vCPU-minutes.", "A calculation may also rest on runs that weren't added for it."]}}